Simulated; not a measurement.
{"formula": "La2Rh2Al3", "space_group": "C2/m", "property": "optical response and colour of a metal", "method": {"name": "r²SCAN", "program": "dft", "known_error": "In our tests on 21 metals, its reflectance near 633 nm missed the measured one by 4 percentage points in the median, but by 19 to 28 in copper, TiN and AuAl₂, and in an earlier test by 38 in VN."}, "notes": ["The spectrum is that of independent particles, without local fields or spin–orbit coupling. The free electrons' damping isn't calculated, but taken as 0.1 eV. The transitions between bands are smeared by 0.1 eV, and their lifetimes, which would smooth peaks and dips, are left out.", "A reflectance is a flat surface's at normal incidence, and the colour is that of its mirror reflection in daylight. They and ε are means over polarisations. The film is free-standing and has that mean ε, and the sunlight is AM1.5G. The sphere is far smaller than the wavelength, and a value for a range is a mean over photon energy.", "r²SCAN misplaces the f levels of La, so the transitions from or to them are unreliable.", "The lowest plasmon is taken as the first energy at which ε₁ rises through zero with an ε₂ under 2, or under 5 if that zero is sharp. The strongest peak of energy loss can lie far higher. Over 8 eV ε₁ often grazes zero, so the plasmon can be many eV wide, and another zero could have counted. Its energy hasn't been tested against measurement."], "structure": {"cell": {"a": 10.689, "b": 4.193, "c": 7.395, "beta": 118}, "sites": [["La", "4i", 0.3607, 0, 0.2331], ["Rh", "4i", 0.3748, 0, 0.7861], ["Al", "2a", 0, 0, 0], ["Al", "4i", 0.1518, 0, 0.4348]], "relaxed_in": "r²SCAN", "starting_structure": "a calculated one from the Alexandria database"}, "values": {"unscreened_plasma_energy_of_free_electrons_eV": 3.73, "least_unscreened_plasma_energy_over_polarisations_eV": 2.95, "polarisation_of_plasmon_and_onset": "in the direction in which the crystal conducts best", "lowest_plasmon_eV": 13.4, "interband_onset_eV": null, "reflectance_percent": {"450 nm": 49, "550 nm": 52, "633 nm": 56, "650 nm": 57}, "permittivity_at_633_nm": {"ε1": -3.1, "ε2": 17}, "interband_ε2": {"0.5 eV": 59, "0.75 eV": 50, "1 eV": 36, "1.25 eV": 26, "1.5 eV": 23, "2 eV": 16, "3 eV": 13, "5 eV": 6.9}, "plasmonic_quality_−ε1/ε2_at_633_nm": 0.19, "colour_CIELAB": {"L*": 78, "a*": 1, "b*": 3, "C*": 3}, "sunlight_absorbed_by_an_opaque_piece_percent": 41, "daylight_through_a_10_nm_film_percent": 28, "width_of_hyperbolic_range_eV": 0.0, "absorption_of_a_small_sphere_in_water_um2_per_um3": {"400 to 700 nm": 18, "700 to 1350 nm": 5.5}, "mean_interband_ε2_from_800_to_2500_nm": 38}, "ground_state": {"method": "r²SCAN", "program": "dft", "energy_above_hull_meV_per_atom": 25, "magnetic_order": "none"}, "notes_on_the_results": {"notes": ["The free electrons' plasma energy is 3.73 eV (4.6 along b, 3.4 at 18° from c and 3.0 at 46° from a). The plasmon is given for light polarised in the direction in which the crystal conducts best. With the transitions between bands, the lowest plasmon lies at 13.40 eV, where that polarisation's ε₁ rises through zero and ε₂, with the free electrons' part, is 0.80.", "For light polarised in the direction in which the crystal conducts best, the ε₂ of the transitions between bands is already over 1 at 0.3 eV, the lowest energy that is looked at, so no onset is given. A clear window, in which it stays under 1 just above the plasmon, is looked for only where the plasmon lies under 5 eV.", "At 633 nm, by axis, ε is −9.6 + 15i along b, −1.4 + 16i along c and 1.6 + 19i perpendicular to the bc plane. Depending on the polarisation, the reflectance runs from 51 to 65%, a contrast of 14 points.", "The absorption of a small sphere of it in water has no strong, clear peak between 0.5 and 5 eV, but rises to 71 μm² per μm³ by 5 eV. The sphere's plasmon needs ε₁ near −3.5 and a small ε₂.", "From 1.25 eV to 3.15 eV, ε₁ is negative for one polarisation and positive for another, and that is the widest of several such stretches. But to count as hyperbolic it has to be larger in size than ε₂ in both, and no such range is 0.05 eV wide. Within that stretch it comes nearest at 1.64 eV, where ε is −12 + 22i along b and 3.8 + 23i at 53° from c."]}, "run_times": {"this_property": ["r²SCAN single point with independent-particle optics (7 atoms, 450 k-points, 110 bands, k·p interpolation between the k-points): 1.8 min on 4 vCPUs (AMD EPYC)."]}}